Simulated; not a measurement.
{"property": "binding of a point defect to a dislocation", "host": "GaAs", "host_structure": "zinc-blende", "dislocation": "Frank partial of vacancy type", "burgers_vector": "1/3⟨111⟩, 3.27 Å long", "line": "⟨110⟩", "fault_plane": "{111}", "core": "Ga core", "form": "a bonding that the learned potential proposed, split or spread over 8 Å", "defect": "N in place of As", "series": ["Substitutes for As, and its vacancy, at the Frank partial of vacancy type (Ga core) in GaAs, by defect", "N in place of As at the dislocations of GaAs, by dislocation"], "definition": "The defect's energy in the perfect crystal less that at its best place found at the core, each over the same cell without it, so that a positive value means attraction. The defect is defined by the atoms added and removed, and may take any shape. The main value has the Fermi level at the middle of each method's own gap, and on each side the charge that HSE06 makes stable there, among those found. The cores' own bands keep their filling.", "cell": "A periodic cell of 616 atoms, 16.0 Å long along the line, has two straight dislocations of opposite sign, joined by a ribbon of intrinsic stacking fault. Each lies 18 Å from the nearest other, and the cell was strained to cancel its mean stress, except along the line. The two cores are chemically unlike, and can carry opposite charges, which shifts each one's electrostatic potential. One dislocation takes the defect.", "method": "Plane-wave PAW DFT in our DFT code, at 0 K, with no vibrations or spin–orbit coupling. Every run has a cutoff of 330 eV (the middle of its fade, and below the program's default for many elements), with our DFT code's larger frozen core for As, and Gaussian smearing of 0.01 eV. r²SCAN relaxed the structures, at its own lattice. The values in HSE06 and a dielectric-dependent r²SCAN hybrid (8.6% exact exchange, which is 1/ε∞ in r²SCAN) are single points on those. Each supercell's energy follows our DFT code's search for lower electronic states, magnetic ones included. The reference is a perfect supercell of 576 atoms with the same length along the line. Forces are under 0.02 eV/Å, at the k-point (¼, ¼, ¼). Charged cells have Kumagai and Oba's correction, with r²SCAN's static permittivity (a mean of 13.7), and the two cells are aligned by the potential at the atoms farthest from the cores. A charge counts only where our own test finds its carriers bound to the defect, and not spread through the cell or along a core. A carrier that only a hybrid's own relaxation would trap is missed.", "search": "At the core the learned potential PET-MAD made 61 relaxations, from unlike sites and from random leaps. At each charge of the main search another learned potential relaxed 40 starts. DFT relaxed 15 structures: the lowest of those and some sites picked for their strain or bonding, and at other charges its own lowest and some with a bond opened. The perfect crystal was searched likewise, with 4 in DFT.", "known_errors": "This kind of calculation missed its small check against measurements. In Si, r²SCAN binds neutral O 44% and neutral B 90% more strongly than measured, and neutral Au 53% more weakly, though measurements average over sites. A weaker check of sites, mostly against images of nitride alloys, passed with 9 of 10: in eight cases in GaN, AlN and diamond (four from one experiment) r²SCAN puts the solute on the observed side of the core, as its size alone would, and in GaN it picks the dislocation that gathers more Al, but not the one that gathers more Mg. Binding energies in other hosts, and the charge levels, are unchecked. In 15 repeats, a cell with 1.8 times the atoms changed r²SCAN's binding by 0.025 eV (3%) on average, and by up to 0.08 eV (20%) for a charged dopant in GaAs. In 5, a longer line changed it by 0.016 eV (1%) on average. In 29 random cases, two searches from different seeds, one twice as wide and neither with exchanges of atoms, gave main values within 0.05 eV in 25. For a vacancy and an interstitial in SiC they differed by 0.6 and 0.7 eV (19 and 66%). In 6 cases the energy at some charge differed by over 0.1 eV, so the other charges and the levels are less sure. On 67 bindings in 14 semiconductors, r²SCAN in VASP differed by 0.024 eV (2%) on average, and at most by 0.18 eV (43%), for Cu in InP. That leaves out five in which VASP ended in another spin state, and those in which it gave no value. In 58 tests of r²SCAN, PBEsol and RPBE on small cells, these settings gave forces within 0.5% of those at 600 eV with the default cores.", "charge": {"at_the_core": 0, "in_the_perfect_crystal": 0}, "binding_energy_eV": {"r²SCAN": 0.73, "HSE06": 0.74, "dielectric-dependent r²SCAN hybrid": 0.76}, "agreement": "All find attraction. They span 0.03 eV, or 4% of their mean size.", "second_code": {"about": "r²SCAN single points on the same structures and k-points, in VASP at 520 eV with its own PAW files and from the same starting moments, with the charge 0 on both sides.", "binding_eV": {"VASP": 0.71, "our DFT code": 0.73}}, "by_charge": {"+2": {"r²SCAN at the core": "leaves holes in a band", "r²SCAN in the perfect crystal": "leaves holes in a band"}, "0": {"r²SCAN at the core": "4 Ga at 2.00–2.05 Å, 0.0 μB", "r²SCAN in the perfect crystal": "4 Ga at 2.07 Å, 0.0 μB", "binding_eV": {"r²SCAN": 0.73, "HSE06": 0.74}}, "−1": {"r²SCAN at the core": "not calculated", "r²SCAN in the perfect crystal": "4 Ga at 2.06 Å, 1.0 μB, and metastable, as freeing carriers to a band gains 0.38 eV"}, "−2": {"r²SCAN at the core": "leaves electrons in a band", "r²SCAN in the perfect crystal": "4 Ga at 2.05 Å, 0.0 μB, and metastable, as freeing carriers to a band gains 0.89 eV"}}, "charge_levels": {"about": "Transitions between the charges that count, in eV above the perfect crystal's valence edge, so with no shallow, hydrogen-like ones. HSE06 has only the charges that r²SCAN makes stable, or nearly so, in or near its gap, at the core or in the crystal. The core's are given only within the window in which the clean core stays neutral, as judged by the clean array's bands and by opening a bond to trap two carriers.", "r²SCAN": {"crystal's_gap": 0.96, "in_the_perfect_crystal": "none found", "window": [0.09, 0.85], "at_the_core": "none found", "binding_eV_with_the_Fermi_level_at_the_window's_ends": [0.73, 0.73]}, "HSE06": {"crystal's_gap": 1.36, "in_the_perfect_crystal": "none found", "window": [0.1, 1.22], "at_the_core": "none found", "binding_eV_with_the_Fermi_level_at_the_window's_ends": [0.74, 0.74]}}, "by_place": {"about": "r²SCAN's binding at each unlike place that it relaxed, with the charge 0 there and in the perfect crystal.", "columns": ["x from the core's middle (Å)", "y", "the clean site's volume (% over the crystal's)", "nearest atoms", "binding (eV)"], "rows": [[-0.3, -3.7, -5.3, "4 Ga at 2.00–2.05 Å", 0.73], [-2.4, 2.6, -1.0, "4 Ga at 1.97–2.07 Å", 0.69], [0.0, 5.6, -0.9, "4 Ga at 2.02–2.05 Å", 0.6], [-1.6, -0.7, -7.1, "3 Ga at 1.92 Å", 0.0], [14.7, -5.6, 0.1, "4 Ga at 2.06–2.08 Å", -0.02, "between the dislocations"], [-1.6, -0.7, -3.0, "3 Ga at 1.92 Å", -0.03], [5.4, 1.8, 14.7, "3 Ga at 1.94 Å", -0.85]]}, "structures_in_r²SCAN": {"about": "Of the main states. Atoms are given in Å from the guest, with z along the line, and at the core y normal to {111}. The crystal's nearest neighbours are 2.45 Å apart. A Löwdin charge depends on its basis, and suits only a comparison of the two places.", "clean_core": {"period_ang": 8.02, "in_8.02_ang_of_line": {"rings_of_3_4_5_or_7_atoms": {"4": 2, "5": 7, "7": 6}, "atoms_without_their_four_usual_neighbours": {"As bonded to 5 Ga": 2, "Ga bonded to 3 As and 1 Ga": 6}}, "shortest_and_longest_bonds_ang": {"Ga–As": [2.38, 2.72], "Ga–Ga": [2.4, 2.47]}, "least_and_greatest_bond_angle_deg": [75, 157]}, "at_the_core": {"ang_from_the_core's_middle": 3.7, "side": "level with its middle", "clean_site's_Voronoi_volume_percent_over_the_crystal's": -5.3, "clean_site's_neighbours": {"Ga": 4}, "electron's_potential_energy_at_the_clean_site_over_the_far_atoms'_eV": 0.29, "nearest_atoms": "4 Ga at 2.00–2.05 Å", "ang_off_its_site": 0.07, "host_atoms_that_moved_over_0.3_bonds": 0, "Lowdin_charge_e": -0.73, "moment_added_to_the_cell_muB": 0.0, "atoms": ["N 0.00 0.00 0.00", "Ga 0.06 -2.00 -0.01", "Ga -0.91 0.63 1.71", "Ga -0.91 0.63 -1.71", "Ga 1.74 1.08 0.00", "Ga 1.05 3.39 -0.01", "As 1.25 -2.92 -1.95", "As -0.70 3.09 1.96", "As -0.72 3.09 -1.96", "As 1.26 -2.94 1.92", "As -3.23 -0.19 -1.94", "As -3.23 -0.19 1.96", "As 0.02 -0.07 3.90", "As 3.31 0.82 -1.93", "As 0.02 -0.07 -3.92", "As 3.31 0.83 1.94", "As -2.09 -3.34 0.01", "Ga 3.42 -1.66 2.00", "Ga 3.43 -1.66 -2.00", "Ga -2.09 3.87 0.01"]}, "in_the_perfect_crystal": {"nearest_atoms": "4 Ga at 2.07 Å", "ang_off_its_site": 0.0, "host_atoms_that_moved_over_0.3_bonds": 0, "Lowdin_charge_e": -0.71, "moment_added_to_the_cell_muB": 0.0, "relaxation_volume_from_the_cell's_pressure_ang3": -29.3, "atoms": ["N 0.00 0.00 0.00", "Ga 0.00 -2.07 0.00", "Ga 1.95 0.69 0.00", "Ga -0.97 0.69 1.69", "Ga -0.97 0.69 -1.69", "As 3.37 0.00 -1.95", "As 3.37 0.00 1.95", "As 1.12 -3.17 -1.95", "As 1.12 -3.17 1.95", "As -1.12 3.18 -1.95", "As -1.12 3.18 1.95", "As 2.24 3.18 0.00", "As -3.37 0.00 1.95", "As -3.37 0.00 -1.95", "As -2.25 -3.18 0.00", "As 0.00 0.00 3.91", "As 0.00 0.00 -3.91"]}}, "run_times": ["r²SCAN relaxation of the host alone in the dipole's cell, with a search for lower electronic states, in our DFT code (616 atoms): 56 s on one H200.", "a search of a defect's sites and shapes, with the learned potential PET-MAD, 2 runs (576 to 616 atoms): 268 to 299 s each on 16 vCPUs (AMD EPYC).", "r²SCAN relaxation of the defect in the dipole's cell, with a search for lower electronic states, in our DFT code, 15 runs (616 atoms): 55 to 107 s each on one H100.", "relaxations with a learned potential, and not DFT, 7 runs (576 to 616 atoms): 4 to 11 s each on one shared H100.", "HSE06 single point of the defect in the dipole's cell, with a search for lower electronic states, in our DFT code (616 atoms): 120 s on one H100.", "HSE06 single point of the host alone in the dipole's cell, with a search for lower electronic states, in our DFT code (616 atoms): 108 s on one H200.", "r²SCAN relaxation of carriers that the clean core traps, in the dipole's cell, with a search for lower electronic states, in our DFT code, 2 runs (616 atoms): 59 to 102 s each on one H200.", "HSE06 single point of carriers that the clean core traps, in the dipole's cell, with a search for lower electronic states, in our DFT code (616 atoms): 102 s on one H200.", "dielectric-dependent r²SCAN hybrid single point of the defect in the dipole's cell, with a search for lower electronic states, in our DFT code (616 atoms): 159 s on one H100.", "dielectric-dependent r²SCAN hybrid single point of the host alone in the dipole's cell, with a search for lower electronic states, in our DFT code (616 atoms): 134 s on one H200.", "r²SCAN relaxation of the host alone in the perfect supercell, with a search for lower electronic states, in our DFT code (576 atoms): 41 s on one H100.", "r²SCAN relaxation of the defect in the perfect supercell, with a search for lower electronic states, in our DFT code, 4 runs (576 atoms): 47 to 74 s each on one H100.", "HSE06 single point of the defect in the perfect supercell, with a search for lower electronic states, in our DFT code, 2 runs (576 atoms): 106 to 119 s each on one H100.", "HSE06 single point of the host alone in the perfect supercell, with a search for lower electronic states, in our DFT code (576 atoms): 87 s on one H200.", "dielectric-dependent r²SCAN hybrid single point of the defect in the perfect supercell, with a search for lower electronic states, in our DFT code (576 atoms): 128 s on one H100.", "dielectric-dependent r²SCAN hybrid single point of the host alone in the perfect supercell, with a search for lower electronic states, in our DFT code (576 atoms): 114 s on one H200."]}